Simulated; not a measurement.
{"formula": "RaSrZrSnO6", "space_group": "F-43m", "property": "electric field gradients and quadrupole couplings", "method": {"name": "r²SCAN", "program": "dft", "known_error": "In our tests on 74 crystals, 83 quadrupole couplings of various elements lay typically 10% from the measured ones, and within 25% four times in five, though small ones can be far off."}, "notes": ["The gradients are for atoms at rest. Vzz is the tensor's principal value of largest size. A coupling is the size of eQVzz/h, for the isotope's tabulated quadrupole moment Q (Stone, IAEA, INDC(NDS)-0833, 2021).", "Spin–orbit coupling is left out, which can move the gradients at and beside Sn. In our tests it moved some heavy elements' by next to nothing, and Bi's in Bi₂Se₃ by over half.", "The remaining notes are on the crystal's structure and ground state.", "Nearly all the compounds of Ra from which the hull is built are copies of like elements' compounds, so a missing competing phase is likelier than usual.", "The gap in r²SCAN is typically 20 to 30% too narrow, by our tests."], "structure": {"cell": {"a": 8.317}, "sites": [["Ra", "4a", 0, 0, 0], ["Sr", "4b", 0.5, 0.5, 0.5], ["Zr", "4c", 0.25, 0.25, 0.25], ["Sn", "4d", 0.75, 0.75, 0.75], ["O", "24g", 0.5015, 0.25, 0.25]], "relaxed_in": "r²SCAN", "starting_structure": "a guess, made by putting other elements into another crystal's structure, with its cell estimated from like compounds, by learned potentials and a fit to DFT's volumes"}, "values": {"sites": {"Ra": {"Vzz_1e21_V_per_m2": 0.0}, "Sr": {"Vzz_1e21_V_per_m2": 0.0}, "Zr": {"Vzz_1e21_V_per_m2": 0.0}, "Sn": {"Vzz_1e21_V_per_m2": 0.0}, "O": {"Vzz_1e21_V_per_m2": 4.66, "asymmetry": 0.51, "Vzz_axis": "along ⟨100⟩ (along its bonds to Sn and Zr)", "isotope": "17O", "quadrupole_coupling_size_MHz": 2.88, "highest_NQR_line_MHz": 0.826}}}, "ground_state": {"method": "r²SCAN", "program": "dft", "energy_above_hull_meV_per_atom": 27, "magnetic_order": "none"}, "notes_on_the_results": {"notes": ["By Löwdin's projections, O's p orbital along the axis of Vzz holds 1.59 electrons, and the two across it 1.73 each on average. These counts move charge from anions to cations, so they compare only between sites with like neighbours, and to about 0.03 electron. In our tests an imbalance of under 0.2 electron followed the gradient poorly."]}, "run_times": {"this_property": ["r²SCAN single point with electric field gradients (10 atoms, 7×7×7 k-mesh): 8 s on 4 vCPUs (Intel Xeon).", "r²SCAN single point (10 atoms, 7×7×7 k-mesh): 10 s on 4 vCPUs (Intel Xeon).", "Together these used 72 vCPU-seconds."]}}